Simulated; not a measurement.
{"formula": "Sr2CaBiO6", "space_group": "P2_1/c", "property": "band gap", "method": {"name": "HSE06, without phonons or spin–orbit coupling", "program": "dft", "known_error": "We have no test on such magnets, and in our tests on 44 magnetic insulators of 3d metals HSE06 missed the measured gap by 0.7 eV on average."}, "notes": ["HSE06 with spin–orbit coupling isn't set up here for magnets.", "Spin–orbit coupling, which is left out, may change this gap.", "The remaining notes are on the crystal's structure and ground state.", "r²SCAN can give a metal moments that are too large, or that the real one lacks, and can choose the wrong order."], "caution": "The crystal's structure or ground state is in some doubt; see the notes after the results.", "values": {"band_gap_eV": 0.19, "gap_type": "direct", "valence_top_at": "Γ", "conduction_bottom_at": "Γ", "least_direct_gap_eV": 0.19, "band_gap_with_spin_orbit_eV": null, "sizes_of_the_largest_moments_within_atomic_spheres_μB": {"O": 0.25}}, "structure": {"cell": {"a": 5.906, "b": 6.092, "c": 10.227, "beta": 124.63}, "sites": [["Sr", "4e", 0.2287, 0.051, 0.746], ["Ca", "2a", 0, 0, 0], ["Bi", "2d", 0.5, 0, 0.5], ["O", "4e", 0.1694, 0.1948, 0.4518], ["O", "4e", 0.2477, 0.7222, 0.4395], ["O", "4e", 0.3659, 0.041, 0.2627]], "relaxed_in": "r²SCAN", "starting_structure": "a calculated one from the Alexandria database"}, "ground_state": {"method": "r²SCAN", "program": "dft", "energy_above_hull_meV_per_atom": 76, "band_gap_eV": 0.0, "band_gap_with_spin_orbit_eV": 0.0, "magnetic_order": "ferromagnetic"}, "notes_on_the_results": {"notes": ["Both edges belong to the minority spin.", "The remaining notes are on the crystal's structure and ground state.", "The crystal's carriers and moments are those of holes in its anions' p bands. A functional without exact exchange spreads such holes too far, and so can a hybrid on the same symmetric structure. A real crystal would probably trap them, on single anions or in bonds between two, and not be a magnetic metal."]}, "run_times": {"this_property": ["HSE06 single point with band energies, 2 runs (20 atoms, 60 k-points, spin-polarised): 78 s (bands at 9 k-points) and 3.1 min (bands at 5 k-points) on 16 vCPUs."]}}